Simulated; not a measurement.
{"formula": "VSb3(PO4)4", "space_group": "Pm", "property": "magnetic ground state among collinear orders", "method": {"name": "r²SCAN+U (U = 1 eV on V)", "program": "dft", "known_error": "On oxides and halides with a U in our tests, it told rightly whether a magnet has a net moment or is an antiferromagnet in 158 of 184, missed measured ordered moments by 0.3 μB on average, and gave an order to 10 of 11 that really have none. Its competing phases and elements may have used any of our builds. Put on one zero, their energies agreed within 0.13 meV per atom in nine of ten, but about one magnetic run in fifty ended in another state."}, "notes": ["The moments are spins alone, and a site's is that within a sphere whose radius is about 0.4 of its atom's shortest bond.", "The values with spin–orbit coupling rest on a further run, with no atom moved and the spins started along c. All the others leave it out.", "In our tests on oxides, the gap in r²SCAN with a U missed measured ones by 0.5 eV on average, and was about as often too wide as too narrow."], "caution": "Some of these results are doubtful; see the notes after them.", "structure": {"cell": {"a": 4.961, "b": 6.55, "c": 9.985, "beta": 97.23}, "sites": [["V", "1a", 0.1024, 0, -0.009], ["Sb", "1a", 0.1972, 0, 0.4343], ["Sb", "1b", 0.6884, 0.5, 0.0966], ["Sb", "1b", 0.7885, 0.5, 0.5818], ["P", "1a", 0.711, 0, 0.1677], ["P", "1a", 0.7932, 0, 0.6722], ["P", "1b", 0.1305, 0.5, 0.8889], ["P", "1b", 0.1887, 0.5, 0.3622], ["O", "1a", 0.067, 0, 0.6106], ["O", "1a", 0.4039, 0, 0.1451], ["O", "1a", 0.8074, 0, 0.3192], ["O", "1a", 0.8794, 0, 0.8243], ["O", "1b", 0.1205, 0.5, 0.7338], ["O", "1b", 0.0698, 0.5, 0.2139], ["O", "1b", 0.494, 0.5, 0.3702], ["O", "1b", 0.8269, 0.5, 0.9183], ["O", "2c", 0.0762, 0.3197, 0.4422], ["O", "2c", 0.2699, 0.3046, 0.9494], ["O", "2c", 0.6273, 0.1888, 0.6245], ["O", "2c", 0.841, 0.1775, 0.0939]], "relaxed_in": "r²SCAN+U (U = 1 eV on V)", "starting_structure": "a calculated one from the Materials Project"}, "values": {"magnetic_order": "ferromagnetic", "kind_of_order_is_decided_in_this_method": false, "net_moment_μB_per_formula_unit": 2.0, "magnetisation_T": 0.072, "site_moments_μB": {"V": 1.5}, "with_spin_orbit": {"sizes_of_spin_moments_μB": {"V": 1.5}, "net_spin_moment_μB_per_formula_unit": 2.0}, "without_it_on_the_same_k_points": {"sizes_of_spin_moments_μB": {"V": 1.5}, "net_spin_moment_μB_per_formula_unit": 2.0}, "list_of_orders": [{"order": "parallel spins", "energy_meV_per_magnetic_atom": 0}, {"order": "spins opposed in none of the V–V pairs at 4.96 Å, none at 6.55 Å and all at 9.98 Å", "energy_meV_per_magnetic_atom": 0.0}, {"order": "spins opposed in none of the V–V pairs at 4.96 Å, all at 6.55 Å and none at 9.98 Å", "energy_meV_per_magnetic_atom": 0.0}, {"order": "spins opposed in none of the V–V pairs at 4.96 Å, all at 6.55 Å and all at 9.98 Å", "energy_meV_per_magnetic_atom": 0.1}, {"order": "spins opposed in all of the V–V pairs at 4.96 Å, none at 6.55 Å and all at 9.98 Å", "energy_meV_per_magnetic_atom": 0.4}]}, "ground_state": {"method": "r²SCAN+U", "program": "dft", "energy_above_hull_meV_per_atom": 88}, "notes_on_the_results": {"notes": ["By their coarse meshes of k-points, the list's energies can be several meV off.", "The lowest orders that were compared lie within 1 meV per magnetic atom of each other, so in this method the crystal would order only below about 10 K, if at all, unless other pairs of spins couple more strongly.", "The crystal's relaxation moved far from the starting structure.", "The magnetic order is undecided, since the lowest states are too close to rank with confidence. One of them has opposed spins and no net moment, and the values are for another.", "This is the lowest state found from nine collinear starts. The list's distances and energies, per V, are from rougher runs with fewer k-points, on the structure relaxed from parallel spins. With the full k-points, and relaxed only where that promised a gain, the best other state lies within 0.1 meV per V of it. In the rougher runs, an opposed order at +0.5 meV per V has a gap in r²SCAN+U that is 0.06 eV wider than parallel spins'. The list leaves out further states, from +0.4 up.", "The electrons with a U may settle in several states, and this is the lowest that a search found in this cell."]}}